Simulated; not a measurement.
{"material": "amorphous Ca₀.₇Al₀.₃O₀.₈₄N₀.₂₁ on GaN", "family": "amorphous insulators on GaN and silicon carbide", "design": {"channel": "GaN", "host": "Ca", "guest": "Al", "share": 0.3, "nitrogen": 0.2}, "what": "one cell of amorphous Ca₀.₇Al₀.₃O₀.₈₄N₀.₂₁", "formula": "Al17Ca40N11O49", "method": "Quenched from the melt with the learned potential PET-MAD, which also gave the vibrations, and relaxed with its cell in r²SCAN (our DFT code). The gap with vibrations is from one snapshot, so its difference from the gap at rest is noisy. A gap is at Γ. It passes over one filled level for every 20 anions, and up to as many empty ones that are spread over fewer than ten atoms. The optical permittivity is from r²SCAN in VASP.", "check_against_measurements": {"summary": "Barriers for holes were compared with 18 photoemission values from three groups, mostly of simple oxides on GaN. A change of insulator within one group's values was 0.63 eV off, against 1.03 eV for predicting no change, but among the metal oxides alone it was hardly better than predicting no change. Barriers for electrons failed the same check (1.6 eV off, no better than no change), and oxynitrides, the interface's own dipole and the other properties are unchecked.", "properties": {"barrier for holes": {"bar": "missed, with an error in a change of 0.63 eV, where 0.5 was allowed and predicting no change gives 1.03", "least_change_taken_as_resolved": "0.65 eV"}}, "failed": {"barrier for electrons": "an error in a change of 1.63 eV, against a bar of 0.50 and 1.60 for predicting no change"}}, "known_limit": "Against 12 measured cases on GaN and SiC, ten of this method's conduction edges were within about 0.8 eV, as often high as low. MgO's was about 3 eV too low, and that of an oxide of Al and Ti 1.5 eV too high. So a change in the barrier for electrons between insulators was no better than predicting none.", "caveats": ["By our own rule, a cell is partly crystallised if its cations' strongest Bragg peak is over half a perfect crystal's. Glassy ones have 0.15 to 0.4 of it, and some lie between.", "The hybrid's gaps of these glasses can miss those of real films by about 2 eV either way. Silica's is 9.9 eV against a measured 8.9 (Afanas'ev and Stesmans, 2000), and MgO's barriers on GaN are 2.3 eV for holes and 0.1 for electrons, against a measured 1.2 and 2.8 (Supardan and colleagues, 2019)."], "quench_ps": 13.8, "partly_crystallised": false, "gap_ev": {"r2scan": 2.436, "hse06": 3.245, "dielectric_dependent_pbe0": 4.324, "dielectric_dependent_pbe0_with_vibrations": 4.197}, "cations": {"Al": {"anions_around": 3.941, "median_bond_angstrom": 1.796}, "Ca": {"anions_around": 5.4, "median_bond_angstrom": 2.382}}, "largest_force_left_ev_angstrom": 0.043, "structure_from_learned_potential": {"lattice_angstrom": [[12.123, 0.0, 0.0], [0.0, 12.123, 0.0], [0.0, 0.0, 12.123]], "sites_fractional": [["O", 0.977, 0.5812, 0.7993], ["Al", 0.0925, 0.8755, 0.7187], ["Ca", 0.7623, 0.0061, 0.4479], ["O", 0.9353, 0.2021, 0.8018], ["Ca", 0.4843, 0.0314, 0.4782], ["O", 0.6501, 0.1671, 0.4527], ["Ca", 0.8139, 0.5462, 0.9302], ["Ca", 0.1571, 0.6306, 0.179], ["Ca", 0.5824, 0.3575, 0.9606], ["Ca", 0.2988, 0.5409, 0.9443], ["O", 0.3772, 0.9916, 0.0593], ["Ca", 0.0858, 0.3315, 0.5274], ["O", 0.225, 0.8132, 0.1984], ["Ca", 0.8619, 0.5026, 0.6501], ["O", 0.1766, 0.6533, 0.4862], ["O", 0.8682, 0.7158, 0.9917], ["Al", 0.083, 0.4296, 0.0233], ["Ca", 0.5852, 0.5115, 0.4396], ["N", 0.3353, 0.8357, 0.8603], ["Ca", 0.1119, 0.0978, 0.4566], ["O", 0.5404, 0.3527, 0.146], ["O", 0.3784, 0.8632, 0.409], ["N", 0.7116, 0.8075, 0.7113], ["Ca", 0.8005, 0.224, 0.6651], ["O", 0.2658, 0.4516, 0.5514], ["Ca", 0.5101, 0.7659, 0.4931], ["O", 0.5866, 0.542, 0.2587], ["O", 0.303, 0.5945, 0.7696], ["Ca", 0.4655, 0.9059, 0.7463], ["O", 0.7785, 0.9945, 0.0951], ["Ca", 0.3645, 0.9572, 0.2507], ["Ca", 0.0471, 0.1847, 0.1883], ["O", 0.1662, 0.7529, 0.7069], ["O", 0.0714, 0.9136, 0.8591], ["O", 0.2651, 0.1316, 0.8123], ["O", 0.2333, 0.5072, 0.3131], ["Ca", 0.4253, 0.8131, 0.0183], ["Al", 0.8417, 0.7708, 0.6472], ["Ca", 0.595, 0.6591, 0.7666], ["O", 0.6948, 0.5005, 0.0598], ["Ca", 0.2488, 0.8267, 0.5309], ["Ca", 0.4114, 0.4598, 0.2293], ["Ca", 0.0358, 0.7185, 0.9107], ["Ca", 0.1502, 0.5744, 0.661], ["O", 0.2116, 0.2036, 0.6008], ["Al", 0.8775, 0.9884, 0.2091], ["Al", 0.6568, 0.434, 0.1862], ["Ca", 0.4744, 0.1642, 0.7672], ["O", 0.031, 0.406, 0.6872], ["O", 0.9435, 0.1797, 0.0379], ["Ca", 0.2412, 0.9773, 0.925], ["N", 0.0762, 0.3836, 0.1619], ["Al", 0.1325, 0.9245, 0.2038], ["O", 0.7457, 0.2493, 0.95], ["O", 0.4119, 0.6048, 0.417], ["Ca", 0.0011, 0.6245, 0.4261], ["Al", 0.605, 0.2874, 0.5237], ["O", 0.3983, 0.7705, 0.6417], ["O", 0.9838, 0.6366, 0.2496], ["O", 0.9412, 0.4019, 0.9416], ["O", 0.1111, 0.5766, 0.0116], ["Al", 0.2553, 0.0799, 0.6694], ["Al", 0.6367, 0.4301, 0.6698], ["O", 0.8037, 0.9824, 0.8533], ["Al", 0.8901, 0.258, 0.9294], ["Ca", 0.7751, 0.1973, 0.1402], ["N", 0.7604, 0.3498, 0.2518], ["O", 0.34, 0.2047, 0.1418], ["O", 0.8737, 0.6606, 0.5624], ["Ca", 0.5698, 0.6392, 0.0997], ["Ca", 0.5536, 0.2264, 0.2883], ["O", 0.8144, 0.891, 0.2954], ["Ca", 0.8343, 0.2756, 0.406], ["N", 0.7321, 0.3794, 0.5565], ["Ca", 0.3395, 0.2825, 0.4852], ["Al", 0.3062, 0.7381, 0.7546], ["N", 0.1468, 0.9825, 0.6261], ["Ca", 0.6645, 0.0803, 0.9534], ["Ca", 0.6372, 0.9245, 0.2346], ["O", 0.6093, 0.9134, 0.4281], ["O", 0.0114, 0.4336, 0.3889], ["Ca", 0.1175, 0.2445, 0.7671], ["N", 0.5448, 0.3048, 0.6656], ["Al", 0.0316, 0.4497, 0.8273], ["Al", 0.1325, 0.3965, 0.3004], ["O", 0.3937, 0.0468, 0.6394], ["Al", 0.2781, 0.5545, 0.4475], ["N", 0.1556, 0.385, 0.8949], ["Al", 0.2754, 0.1717, 0.2733], ["O", 0.7798, 0.0405, 0.629], ["O", 0.5986, 0.024, 0.7861], ["O", 0.8847, 0.1179, 0.2789], ["O", 0.9563, 0.186, 0.5398], ["Ca", 0.9543, 0.0463, 0.6833], ["O", 0.5674, 0.0911, 0.1585], ["O", 0.3731, 0.6043, 0.1135], ["Ca", 0.9424, 0.0019, 0.9717], ["O", 0.5822, 0.7339, 0.9379], ["O", 0.9542, 0.8534, 0.6726], ["O", 0.552, 0.544, 0.628], ["N", 0.1855, 0.0475, 0.2653], ["Ca", 0.3781, 0.7186, 0.2724], ["O", 0.5119, 0.8046, 0.1862], ["N", 0.1889, 0.2675, 0.355], ["Al", 0.4465, 0.1177, 0.0801], ["O", 0.4177, 0.4089, 0.8887], ["O", 0.714, 0.4949, 0.778], ["Al", 0.7209, 0.9618, 0.7343], ["O", 0.3933, 0.1345, 0.3553], ["Ca", 0.3992, 0.4509, 0.7015], ["O", 0.4883, 0.1801, 0.9552], ["Ca", 0.8912, 0.7648, 0.1709], ["Ca", 0.3129, 0.2748, 0.9538], ["Ca", 0.7408, 0.823, 0.9266], ["Ca", 0.9111, 0.4651, 0.2207], ["O", 0.5081, 0.3474, 0.4265], ["N", 0.9998, 0.9256, 0.1434]]}, "structure_after_r2scan": {"lattice_angstrom": [[11.424, -0.03, 0.029], [-0.03, 12.539, -0.028], [0.029, -0.028, 12.05]], "sites_fractional": [["O", 0.995, 0.5739, 0.8038], ["Al", 0.063, 0.8734, 0.6862], ["Ca", 0.7894, 0.0363, 0.4393], ["O", 0.9335, 0.2025, 0.7754], ["Ca", 0.5428, 0.099, 0.5276], ["O", 0.6806, 0.1993, 0.4413], ["Ca", 0.8393, 0.5508, 0.9288], ["Ca", 0.1731, 0.625, 0.1878], ["Ca", 0.6275, 0.3789, 0.9458], ["Ca", 0.3055, 0.5575, 0.945], ["O", 0.313, 0.9806, 0.0739], ["Ca", 0.0899, 0.3094, 0.5441], ["O", 0.2462, 0.7997, 0.1994], ["Ca", 0.8593, 0.5025, 0.6576], ["O", 0.1628, 0.6422, 0.4742], ["O", 0.8693, 0.725, 0.9864], ["Al", 0.0907, 0.4154, 0.0253], ["Ca", 0.5884, 0.5369, 0.4521], ["N", 0.2634, 0.7919, 0.8982], ["Ca", 0.0825, 0.0825, 0.4212], ["O", 0.5287, 0.3668, 0.1329], ["O", 0.3934, 0.8345, 0.4231], ["N", 0.6747, 0.8192, 0.6943], ["Ca", 0.7844, 0.2291, 0.6489], ["O", 0.2543, 0.4463, 0.5511], ["Ca", 0.5184, 0.8605, 0.5498], ["O", 0.6031, 0.547, 0.2603], ["O", 0.294, 0.5958, 0.7608], ["Ca", 0.4046, 0.9261, 0.794], ["O", 0.7996, 0.0306, 0.1071], ["Ca", 0.4226, 0.9714, 0.3158], ["Ca", 0.1089, 0.1706, 0.1523], ["O", 0.1392, 0.752, 0.688], ["O", 0.0283, 0.9134, 0.8232], ["O", 0.2618, 0.0657, 0.8053], ["O", 0.2241, 0.4848, 0.3101], ["Ca", 0.3866, 0.7975, 0.0502], ["Al", 0.8075, 0.7773, 0.6236], ["Ca", 0.5263, 0.6715, 0.7529], ["O", 0.7208, 0.5013, 0.0642], ["Ca", 0.2346, 0.816, 0.5146], ["Ca", 0.4186, 0.4693, 0.2554], ["Ca", 0.0541, 0.719, 0.9036], ["Ca", 0.1364, 0.5729, 0.6485], ["O", 0.2332, 0.2048, 0.6369], ["Al", 0.92, 0.9999, 0.2011], ["Al", 0.6577, 0.4355, 0.1839], ["Ca", 0.4465, 0.1671, 0.775], ["O", 0.0335, 0.4072, 0.6858], ["O", 0.0003, 0.175, 0.9888], ["Ca", 0.1806, 0.9542, 0.9349], ["N", 0.0655, 0.3579, 0.16], ["Al", 0.194, 0.9323, 0.1838], ["O", 0.759, 0.2358, 0.9566], ["O", 0.4049, 0.5846, 0.4088], ["Ca", 0.9771, 0.6092, 0.4213], ["Al", 0.6139, 0.3146, 0.4993], ["O", 0.3875, 0.7865, 0.6767], ["O", 0.9787, 0.636, 0.2464], ["O", 0.9499, 0.3911, 0.9317], ["O", 0.1034, 0.5594, 0.0252], ["Al", 0.2503, 0.0618, 0.6524], ["Al", 0.6279, 0.4199, 0.6747], ["O", 0.7711, 0.9729, 0.8607], ["Al", 0.9025, 0.2527, 0.9073], ["Ca", 0.8464, 0.2171, 0.1351], ["N", 0.7595, 0.3419, 0.2396], ["O", 0.3225, 0.1968, 0.1602], ["O", 0.8412, 0.6564, 0.5625], ["Ca", 0.5815, 0.6413, 0.0957], ["Ca", 0.5679, 0.2291, 0.2701], ["O", 0.8516, 0.9069, 0.2891], ["Ca", 0.8506, 0.2989, 0.3998], ["N", 0.7328, 0.4004, 0.5517], ["Ca", 0.3511, 0.2914, 0.4964], ["Al", 0.2739, 0.735, 0.7619], ["N", 0.1327, 0.977, 0.5994], ["Ca", 0.6475, 0.0841, 0.9739], ["Ca", 0.6623, 0.9336, 0.2252], ["O", 0.6074, 0.9689, 0.4112], ["O", 0.0012, 0.4236, 0.3907], ["Ca", 0.1397, 0.2155, 0.8125], ["N", 0.5413, 0.2878, 0.6413], ["Al", 0.0526, 0.4426, 0.8248], ["Al", 0.1221, 0.3748, 0.3035], ["O", 0.3984, 0.0233, 0.626], ["Al", 0.2649, 0.5405, 0.442], ["N", 0.183, 0.3834, 0.8995], ["Al", 0.2888, 0.1616, 0.3048], ["O", 0.7356, 0.0503, 0.6298], ["O", 0.5624, 0.0249, 0.8031], ["O", 0.9444, 0.1211, 0.2728], ["O", 0.9336, 0.1704, 0.5259], ["Ca", 0.9405, 0.0506, 0.6717], ["O", 0.5344, 0.066, 0.1586], ["O", 0.3752, 0.6062, 0.1219], ["Ca", 0.9266, 0.0037, 0.9583], ["O", 0.5528, 0.7239, 0.9298], ["O", 0.9223, 0.866, 0.6216], ["O", 0.5362, 0.5275, 0.6455], ["N", 0.2223, 0.0291, 0.2927], ["Ca", 0.4126, 0.7203, 0.2897], ["O", 0.5421, 0.8039, 0.1787], ["N", 0.1852, 0.2547, 0.3688], ["Al", 0.4043, 0.0961, 0.0864], ["O", 0.4489, 0.4273, 0.8893], ["O", 0.7216, 0.453, 0.7898], ["Al", 0.6873, 0.9677, 0.7389], ["O", 0.42, 0.1516, 0.3825], ["Ca", 0.3743, 0.4381, 0.716], ["O", 0.4524, 0.166, 0.9658], ["Ca", 0.9241, 0.7777, 0.1622], ["Ca", 0.3679, 0.3218, 0.0175], ["Ca", 0.7227, 0.8043, 0.9017], ["Ca", 0.9069, 0.4739, 0.1996], ["O", 0.513, 0.3666, 0.4039], ["N", 0.0457, 0.9455, 0.1158]]}, "run_times": ["r²SCAN and HSE06 on the channel's crystal in our DFT code (4 atoms): 11 s on 16 vCPUs (Intel Xeon).", "melt, quench and vibrations of the glass with PET-MAD, 6 runs (117 atoms): 1,423 to 1,613 s each on 4 vCPUs (AMD EPYC).", "r²SCAN relaxation of the glass in our DFT code, 6 runs (117 atoms): 205 to 832 s each on 16 vCPUs (AMD EPYC, Intel Xeon).", "levels of the glass in our DFT code, once with HSE06 and twice with dielectric-dependent PBE0, 6 runs (117 atoms): 397 to 1,168 s each on 16 vCPUs (Intel Xeon).", "melt and quench of the insulator on the channel with PET-MAD, 10 runs (299 atoms): 683 to 2,043 s each on 16 vCPUs (AMD EPYC).", "r²SCAN relaxation of the stack in our DFT code, 10 runs (389 atoms): 645 to 1,623 s each on 16 vCPUs (AMD EPYC, Intel Xeon)."]}